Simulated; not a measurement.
{"material": "amorphous Hf₆₀Zr₁₈Si₁₃Y₉ oxide", "family": "amorphous high-κ oxides", "design": {"base": "Hf", "second": "Si", "second_percent": 13, "third": "Y", "third_percent": 9, "fourth": "Zr", "fourth_percent": 18, "nitrogen": 0}, "nominal_atomic_percent": {"Hf": 20.3, "O": 66.16, "Si": 4.4, "Y": 3.05, "Zr": 6.09}, "method": "One cell of this glass, which learned potentials quenched from the melt and DFT then relaxed. One cell's values scatter about the glass's. Springs kept the hot anions from pairing. So fast a quench leaves more disorder than a real glass has, and the composition may really crystallise or unmix. VASP then calculated the cells in r²SCAN+rVV10 at one k-point, without spin. A cell counts as relaxed if no force is over 0.15 eV/Å. A learned potential proposes how the ions follow a strain or a field, and directions in which it slides are pinned. That can leave one cell's modulus a fifth too high. The moduli are Voigt's averages, an upper bound. Neighbours are counted within 1.32 times the cation's usual distance to its three nearest anions, and their means are over the cations. The mean bond length averages each kind of bond's median. The formation energy is from the elements' crystals and molecules, whose runs had their own cutoff and k-meshes, with no correction. The electrons' responses are plain r²SCAN's. The spectrum is of independent electrons on a finer mesh, with the empty bands raised by HSE06's shift. Tauc's line is fitted where α is 30,000 to 200,000 per cm, and no gap is given where it ends well below the cells' lowest transitions. The index is at 633 nm, from ε∞ in a finite field, with that spectrum's dispersion.", "check_against_measurements": {"summary": "Against measurements on dense films and bulk glasses of oxides and oxynitrides, this method's mean error, and its root-mean-square error in a change, were: density 1% low and 5% (45 cases); Young's modulus 18% low and 21% (29 cases); index 1% high and 3% (34 cases); dielectric constant κ 3% low and 37% (76 cases); Tauc gap 13% low and 23% (31 cases, and 1 with no value). Over amorphous materials of all sorts, they were 1% high and 2% for 50 bond lengths, and 1% high and 13% for 53 coordination numbers. No formation energy or thermal conductivity was compared.", "properties": {"density": {"bar": "met", "least_change_taken_as_resolved": "12%"}, "Young's modulus": {"bar": "missed, with an error in a change of 21% (23% among films), against a bar of 11% and 64% for predicting no change", "least_change_taken_as_resolved": "26%"}, "refractive index": {"bar": "missed, with an error in a change of 4.1% among films, against a bar of 3.5% and 19% for predicting no change", "least_change_taken_as_resolved": "7%"}, "dielectric constant κ": {"bar": "missed, with an error in a change of 37% (45% among films), against a bar of 15% and 90% for predicting no change", "least_change_taken_as_resolved": "57%"}, "Tauc gap": {"bar": "missed, with an error in a change of 23%, against a bar of 9% and 39% for predicting no change", "least_change_taken_as_resolved": "26%"}, "mean bond length": {"bar": "missed, with an error in a change of 2.7% among films, against a bar of 2% and 22% for predicting no change", "least_change_taken_as_resolved": "4%"}, "mean coordination number": {"bar": "missed, with an error in a change of 13% (15% among films), against a bar of 10% and 69% for predicting no change", "least_change_taken_as_resolved": "17%"}}}, "atoms_in_the_cell": {"Hf": 20, "O": 65, "Si": 5, "Y": 2, "Zr": 6}, "density_g_per_cm3": 7.401, "youngs_modulus_gpa": 133.121, "mean_coordination": 6.152, "mean_bond_length_angstrom": 2.077, "formation_energy_ev_per_atom": -3.594, "static_dielectric_constant": 16.528, "refractive_index": 2.016, "tauc_gap_ev": 5.427, "bulk_modulus_gpa": 114.038, "shear_modulus_gpa": 50.987, "electronic_dielectric_constant": 3.952, "hse06_gap_between_levels_at_gamma_ev": 5.174, "failures": [], "structure_from_the_learned_potential": {"cubic_cell_side_angstrom": 10.728, "positions_angstrom": {"Hf": [[2.724, 4.962, 4.52], [4.776, 8.757, 3.812], [2.078, 8.756, 1.966], [1.053, 2.948, 6.485], [10.682, 3.702, 9.666], [2.193, 1.363, 3.468], [2.69, 2.883, 0.073], [9.293, 6.835, 9.574], [7.004, 0.601, 5.832], [4.086, 3.779, 7.216], [0.047, 1.109, 0.889], [2.483, 5.981, 9.616], [9.172, 2.198, 3.568], [5.427, 3.273, 3.479], [7.777, 5.339, 1.684], [7.309, 10.528, 2.814], [4.747, 6.018, 1.4], [6.176, 5.804, 8.828], [4.41, 0.353, 1.263], [7.534, 2.363, 0.523]], "O": [[6.972, 3.639, 9.574], [7.734, 6.666, 5.488], [5.024, 2.412, 8.251], [4.377, 3.698, 5.23], [9.871, 8.517, 5.587], [8.763, 0.956, 1.786], [0.971, 5.296, 3.378], [4.157, 7.293, 10.277], [3.997, 9.081, 5.7], [3.407, 10.057, 2.88], [2.122, 3.996, 9.124], [6.536, 6.149, 0.159], [9.614, 3.86, 4.695], [8.764, 0.357, 4.455], [5.994, 7.555, 7.73], [10.186, 7.564, 7.926], [8.387, 3.432, 2.147], [9.509, 7.438, 0.767], [5.166, 6.913, 5.011], [2.527, 6.862, 5.365], [8.62, 9.069, 2.56], [2.235, 7.239, 7.989], [8.152, 5.883, 8.176], [3.233, 0.785, 5.05], [1.817, 6.972, 0.711], [6.88, 1.881, 4.118], [0.975, 4.026, 0.86], [9.423, 2.302, 10.506], [3.893, 9.19, 8.385], [6.387, 9.85, 4.558], [10.239, 3.621, 7.684], [5.238, 9.777, 10.467], [6.804, 4.613, 4.437], [4.205, 1.724, 10.59], [5.732, 9.501, 2.177], [9.34, 5.832, 2.96], [3.702, 7.545, 2.458], [1.817, 3.115, 4.505], [0.051, 1.477, 5.564], [2.281, 4.582, 6.512], [0.062, 9.782, 0.974], [0.351, 7.852, 2.637], [3.653, 4.805, 0.269], [4.066, 1.983, 2.752], [1.024, 1.922, 9.969], [6.506, 6.643, 2.867], [4.161, 5.599, 8.265], [2.571, 1.982, 7.296], [1.412, 9.627, 6.446], [6.287, 1.164, 1.545], [2.124, 1.215, 1.376], [6.089, 4.134, 1.67], [6.097, 4.589, 7.207], [0.398, 5.827, 9.691], [2.846, 9.549, 0.248], [7.954, 9.95, 6.947], [1.051, 10.244, 3.488], [9.169, 5.049, 0.161], [7.056, 1.149, 9.495], [4.083, 4.929, 3.024], [10.488, 5.982, 5.623], [7.462, 2.28, 7.105], [0.194, 1.958, 2.737], [8.077, 8.373, 9.111], [5.431, 0.229, 6.973]], "Si": [[9.918, 8.644, 1.785], [10.266, 5.3, 4.198], [3.966, 8.89, 9.998], [6.541, 6.213, 4.478], [6.601, 2.404, 8.531]], "Y": [[8.191, 4.394, 6.493], [6.485, 9.847, 8.715]], "Zr": [[8.397, 7.985, 6.935], [0.887, 7.567, 6.454], [3.334, 0.073, 6.783], [10.67, 10.284, 5.093], [4.061, 7.489, 6.889], [0.292, 5.845, 1.382]]}}, "structure_relaxed_by_dft": {"cubic_cell_side_angstrom": 10.71, "positions_angstrom": {"Hf": [[2.752, 4.976, 4.493], [4.748, 8.748, 3.814], [2.061, 8.742, 1.965], [1.035, 2.979, 6.436], [10.655, 3.687, 9.653], [2.165, 1.367, 3.462], [2.687, 2.878, 0.075], [9.28, 6.814, 9.558], [7.0, 0.588, 5.828], [4.061, 3.771, 7.193], [0.032, 1.098, 0.878], [2.479, 5.967, 9.599], [9.168, 2.187, 3.572], [5.426, 3.249, 3.451], [7.773, 5.328, 1.69], [7.29, 10.514, 2.817], [4.742, 6.025, 1.387], [6.164, 5.761, 8.825], [4.387, 0.355, 1.274], [7.493, 2.381, 0.545]], "O": [[6.935, 3.654, 9.547], [7.72, 6.647, 5.468], [4.994, 2.398, 8.23], [4.378, 3.695, 5.203], [9.859, 8.487, 5.576], [8.738, 0.957, 1.782], [0.985, 5.303, 3.377], [4.147, 7.286, 10.269], [3.989, 9.069, 5.702], [3.382, 10.041, 2.893], [2.125, 3.987, 9.095], [6.525, 6.142, 0.158], [9.621, 3.854, 4.69], [8.746, 0.335, 4.447], [6.002, 7.541, 7.721], [10.175, 7.537, 7.914], [8.401, 3.432, 2.156], [9.487, 7.41, 0.772], [5.145, 6.882, 5.003], [2.528, 6.866, 5.349], [8.587, 9.042, 2.562], [2.243, 7.222, 7.983], [8.131, 5.877, 8.161], [3.225, 0.792, 5.038], [1.818, 6.963, 0.714], [6.884, 1.872, 4.123], [0.992, 4.019, 0.859], [9.398, 2.311, 10.504], [3.88, 9.174, 8.376], [6.355, 9.833, 4.56], [10.211, 3.614, 7.672], [5.237, 9.765, 10.458], [6.798, 4.594, 4.403], [4.223, 1.73, 10.583], [5.705, 9.491, 2.18], [9.33, 5.827, 2.96], [3.693, 7.529, 2.46], [1.835, 3.138, 4.477], [0.058, 1.501, 5.476], [2.277, 4.596, 6.486], [0.053, 9.746, 0.967], [0.342, 7.829, 2.644], [3.659, 4.791, 0.262], [4.029, 1.986, 2.742], [1.018, 1.92, 9.951], [6.485, 6.625, 2.851], [4.16, 5.587, 8.256], [2.547, 2.006, 7.254], [1.417, 9.621, 6.44], [6.259, 1.19, 1.588], [2.119, 1.196, 1.363], [6.109, 4.088, 1.632], [6.082, 4.562, 7.183], [0.402, 5.815, 9.691], [2.839, 9.543, 0.258], [7.964, 9.935, 6.938], [1.021, 10.222, 3.468], [9.151, 5.029, 0.157], [7.034, 1.16, 9.501], [4.11, 4.91, 2.995], [10.473, 5.968, 5.632], [7.451, 2.262, 7.101], [0.197, 1.971, 2.705], [8.085, 8.365, 9.095], [5.431, 0.218, 6.974]], "Si": [[9.889, 8.617, 1.79], [10.261, 5.301, 4.197], [3.96, 8.885, 9.988], [6.527, 6.194, 4.464], [6.573, 2.401, 8.517]], "Y": [[8.177, 4.377, 6.486], [6.491, 9.83, 8.71]], "Zr": [[8.381, 7.96, 6.927], [0.897, 7.553, 6.452], [3.328, 0.087, 6.777], [10.645, 10.257, 5.094], [4.074, 7.482, 6.891], [0.293, 5.831, 1.38]]}}, "run_times": ["melt and quench on the learned potential PET-MAD-S 1.6 (with VASP's single points, to correct its pressure), 6 runs (98 to 101 atoms): 2,807 to 19,269 s each on 4 vCPUs (AMD EPYC, Intel Xeon).", "r²SCAN+rVV10 relaxation in VASP, 6 runs (98 to 101 atoms): 360 to 1,795 s each on 16 vCPUs (AMD EPYC, Intel Xeon).", "r²SCAN response to a field in VASP, 4 runs (98 to 101 atoms): 1,513 to 4,222 s each on 16 vCPUs (AMD EPYC, Intel Xeon).", "r²SCAN+rVV10 force constants in VASP, 4 runs (98 to 101 atoms): 752 to 935 s each on 16 vCPUs (AMD EPYC).", "r²SCAN+rVV10 elastic constants in VASP, 6 runs (98 to 101 atoms): 831 to 1,320 s each on 16 vCPUs (AMD EPYC, Intel Xeon).", "HSE06 levels in VASP, 4 runs (98 to 101 atoms): 311 to 332 s each on 16 vCPUs (AMD EPYC).", "r²SCAN optical spectrum in VASP, 4 runs (98 to 101 atoms): 689 to 883 s each on 16 vCPUs (AMD EPYC, Intel Xeon).", "r²SCAN response to a field in VASP (again, by damped steps, as the Born charges had missed their sum rule) (98 atoms): 3,789 s on 16 vCPUs (AMD EPYC)."]}